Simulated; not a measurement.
{"formula": "Ba2La2CoTe2O12", "space_group": "R-3", "property": "surface energy and band edges", "of": {"face": "(0 1 -1 5)", "termination": "O (out of TeO3), with LaO2 at 1.81 Å, Ba at 2.27 Å, O at 3.00 Å, TeO2 (out of TeO3) at 3.23 Å, Co at 3.44 Å, TeO3 at 3.66 Å, O at 3.88 Å, Ba at 4.61 Å, LaO2 at 5.07 Å, LaO2 at 5.50 Å, Ba at 5.96 Å, O at 6.69 Å, TeO3 at 6.91 Å and Co at 7.13 Å beneath it as cut"}, "method": {"name": "r²SCAN+U (U = 2.3 eV on Co) on a slab, with HSE06 for the band edges that are marked so", "program": "dft", "known_error": "Magnets with a gap are untested, and on ten faces of other crystals ionisation energies were on average 0.8 eV too low in r²SCAN and 0.4 eV off in HSE06, and up to 1.7 and 1.1 too low. No slab in those tests had a U."}, "notes": ["The slab was started in the crystal's magnetic order, and no other was tried at the face.", "The band edges are the crystal's own, and leave out the face's states in the gap.", "The moments are sizes, for each element's outermost atoms, however deep those lie. Each is within a sphere whose radius is about 0.4 of its atom's shortest bond, so a change in that bond at the face changes the value by that alone.", "The cut isn't flat, but goes round some atoms.", "The slab is bare and stoichiometric. A learned potential (PET-OMat) chose its cut and starting positions, from which r²SCAN+U relaxed it, with its middle held. A reconstruction may have been missed.", "The values leave out spin–orbit coupling.", "The remaining notes are on the crystal's structure and ground state.", "In our tests on oxides, the gap in r²SCAN with a U missed measured ones by 0.5 eV on average, and was about as often too wide as too narrow.", "r²SCAN+U can choose the wrong magnetic order, or give one to a crystal that really has none."], "caution": "Some of these results are doubtful; see the notes after them.", "structure": {"cell": {"a": 5.721, "c": 27.725}, "sites": [["Ba", "6c", 0, 0, 0.1367], ["La", "6c", 0, 0, 0.2894], ["Co", "3a", 0, 0, 0], ["Te", "6c", 0, 0, 0.4147], ["O", "18f", -0.0042, 0.4576, 0.8846], ["O", "18f", 0.0289, 0.5768, 0.2958]], "relaxed_in": "r²SCAN+U (U = 2.3 eV on Co)", "starting_structure": "a calculated one from the Open Quantum Materials Database", "slab": {"atoms": 114, "thickness_A": 22.2, "surface_cell": {"a": 5.72, "b": 12.72, "gamma": 77.0}}}, "values": {"surface_energy_J_per_m2": 1.36, "ionisation_energy_eV": 5.55, "electron_affinity_eV": 2.35, "ionisation_energy_hse06_eV": 6.04, "electron_affinity_hse06_eV": 2.03, "gap_at_face_eV": 2.26, "filled_surface_states_above_valence_top_eV": 0.76, "empty_surface_states_below_conduction_bottom_eV": 0.17, "tensile_surface_stress_averaged_over_directions_N_per_m": 0.6, "outer_atoms_move_out_from_slab_middle_A": {"O": -0.83}, "moment_within_spheres_of_topmost_atoms_μB": {"Co": 2.46}, "their_moment_within_spheres_in_the_crystal_μB": {"Co": 2.62}}, "ground_state": {"method": "r²SCAN+U", "program": "dft", "energy_above_hull_meV_per_atom": 0, "magnetic_order": "antiferromagnetic"}, "notes_on_the_results": {"notes": ["Relaxing forms new O–O bonds of 1.48 Å.", "It moves O atoms by up to 1.2 Å, so the values are of a face that has rearranged, and may no longer end as it was cut.", "In HSE06 the crystal and the slab may have their open shells in different states, so its band edges are less sure.", "The cut breaks 11.3 La–O (2.74 Å), 8.5 Ba–O (2.70 to 3.30 Å), 5.6 Co–O (2.11 Å) and 5.6 Te–O (1.90 to 1.97 Å) bonds per nm², for the two new faces together.", "In the slab's middle, the orbitals that have a U started from the crystal's own filling. Near its faces they went on from a thinner slab's, which had started from that too. The free atoms were slightly shaken. Some or all of the outer Co ions ended in another filling than the crystal's. The outer ions' other fillings weren't searched, and one may lie lower.", "Another cut of this face gives 1.28 J/m²."]}, "run_times": {"this_property": ["The learned potential PET-OMat, first guess at the structure, which DFT may not use (38 atoms): 12 s on 4 vCPUs (AMD EPYC).", "The learned potential PET-OMat, screening and relaxations of candidate slabs, 5 runs: from 12 s (at most 96 atoms) to 12 min (at most 200 atoms, 7 faces) on 16 vCPUs (Intel Xeon), summing to 21 min.", "r²SCAN+U relaxation in a fixed cell, 10 runs (spin-polarised): from 2.1 min (38 atoms, 32 k-points, 5 steps) to 11 min (114 atoms, 6 k-points, cell with vacuum, 7 steps) on 16 vCPUs (AMD EPYC), summing to 55 min.", "r²SCAN+U relaxation in a fixed cell (190 atoms, 4 k-points, spin-polarised, cell with vacuum, 7 steps): 11 min on 32 vCPUs (AMD EPYC).", "r²SCAN+U single point, 15 runs (spin-polarised): from 22 s (38 atoms, 36 k-points) to 11 min (190 atoms, 6 k-points, cell with vacuum) on 16 vCPUs (AMD EPYC), summing to 43 min.", "r²SCAN+U single point with band energies, 6 runs (spin-polarised): from 12 s (38 atoms, 12 k-points, bands at 1 k-point) to 32 min (190 atoms, 6 k-points, bands at 14 k-points, cell with vacuum) on 16 vCPUs (AMD EPYC), summing to 66 min.", "HSE06 single point (38 atoms, 12 k-points, spin-polarised): 1.8 min on 16 vCPUs (AMD EPYC).", "HSE06 single point, 3 runs (76 atoms, spin-polarised, cell with vacuum): from 1.9 h to 3.4 h (both of those: 3 k-points) on 32 vCPUs (AMD EPYC), summing to 8.1 h.", "HSE06 single point, out of memory (114 atoms, 4 k-points, spin-polarised, cell with vacuum): 77 s on 16 vCPUs (AMD EPYC).", "Together these used 315 vCPU-hours.", "These runs were for 4 cuts of its faces together."]}}